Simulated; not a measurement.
{"formula": "CaScBi", "space_group": "I4/mmm", "property": "Bader charges", "method": {"name": "r²SCAN+rVV10, with Bader's analysis of the density", "program": "our DFT code", "known_error": "In our tests on over 100 crystals, our DFT code's and VASP's mean charges of an element differed by 0.01 e in the median, and by about 0.3 e at most, in perchlorates, where our DFT code's match a calculation with all the electrons."}, "notes": ["A Bader charge is not an oxidation state: in a salt it's usually smaller, and in an alloy it also counts how the atoms share the space.", "Our own script averages the atoms' charges, and gives any maximum of the density on a bond between two like atoms of a non-metal or metalloid to those atoms.", "Electrons between the atoms, as in an electride, count as an atom's unless the density has a maximum there.", "The values leave out spin–orbit coupling.", "The remaining notes are on the crystal's structure and ground state.", "r²SCAN+rVV10 can give a metal moments that are too large, or that the real one lacks, and can choose the wrong order."], "caution": "The crystal's structure or ground state is in some doubt; see the notes after the results.", "values": {"mean_charges_e": {"Ca": 1.35, "Sc": 0.75, "Bi": -2.09}, "mean_basin_volumes_Å3": {"Ca": 15.9, "Sc": 19.6, "Bi": 50.2}}, "structure": {"cell": {"a": 4.569, "c": 16.435}, "sites": [["Ca", "4e", 0, 0, 0.17], ["Sc", "4c", 0, 0.5, 0], ["Bi", "4e", 0, 0, 0.3692]], "relaxed_in": "r²SCAN+rVV10", "starting_structure": "a calculated one from the Alexandria database"}, "ground_state": {"method": "r²SCAN+rVV10", "program": "our DFT code", "energy_above_hull_meV_per_atom": 0, "magnetic_order": "ferromagnetic", "kind_of_order_is_decided_in_this_method": false}, "notes_on_the_results": {"notes": ["The remaining notes are on the crystal's structure and ground state.", "The magnetic order is undecided, since the lowest states are too close to rank with confidence."]}, "run_times": {"this_property": ["Our DFT code, r²SCAN+rVV10 single point with Bader charges (6 atoms, 512 k-points, spin-polarised): 65 s on 4 vCPUs (AMD EPYC)."]}}